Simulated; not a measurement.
{"material": "amorphous Ga₀.₆Ge₀.₄O₁.₂₄N₀.₃₁ on GaN", "family": "amorphous insulators on GaN and silicon carbide", "design": {"channel": "GaN", "host": "Ga", "guest": "Ge", "share": 0.4, "nitrogen": 0.2}, "what": "one periodic stack of amorphous Ga₀.₆Ge₀.₄O₁.₂₄N₀.₃₁ and GaN(0001), with two interfaces", "formula": "Ga150Ge20H18N136O70", "method": "Quenched from the melt with the learned potential PET-MAD, and partly relaxed in r²SCAN with the channel's inner planes held. The barriers use this stack's line-up, HSE06 edges for the channel, and dielectric-dependent PBE0 edges for the vibrating glass. The channel is two mirrored halves, whose backs are capped with hydrogen and face each other across a gap.", "check_against_measurements": {"summary": "Barriers for holes were compared with 18 photoemission values from three groups, mostly of simple oxides on GaN. A change of insulator within one group's values was 0.63 eV off, against 1.03 eV for predicting no change, but among the metal oxides alone it was hardly better than predicting no change. Barriers for electrons failed the same check (1.6 eV off, no better than no change), and oxynitrides, the interface's own dipole and the other properties are unchecked.", "properties": {"barrier for holes": {"bar": "missed, with an error in a change of 0.63 eV, where 0.5 was allowed and predicting no change gives 1.03", "least_change_taken_as_resolved": "0.65 eV"}}, "failed": {"barrier for electrons": "an error in a change of 1.63 eV, against a bar of 0.50 and 1.60 for predicting no change"}}, "known_limit": "Against 12 measured cases on GaN and SiC, ten of this method's conduction edges were within about 0.8 eV, as often high as low. MgO's was about 3 eV too low, and that of an oxide of Al and Ti 1.5 eV too high. So a change in the barrier for electrons between insulators was no better than predicting none.", "caveats": ["By our own rule, a cell is partly crystallised if its cations' strongest Bragg peak is over half a perfect crystal's. Glassy ones have 0.15 to 0.4 of it, and some lie between.", "The hybrid's gaps of these glasses can miss those of real films by about 2 eV either way. Silica's is 9.9 eV against a measured 8.9 (Afanas'ev and Stesmans, 2000), and MgO's barriers on GaN are 2.3 eV for holes and 0.1 for electrons, against a measured 1.2 and 2.8 (Supardan and colleagues, 2019)."], "against_photoemission": "This very pair wasn't compared. In the check's Ga₂O₃ on GaN, the insulator's conduction edge over the channel's valence edge is 0.38 eV below one group's measured value, and the barrier for holes is within 0.1 eV of one group's measured value. Nitrogen moves the valence edge, and this design may miss by another amount.", "quench_ps": 13.8, "partly_crystallised": false, "strongest_bragg_peak_of_the_cations": 0.21, "barriers_ev": {"electrons": 0.585, "holes": 0.52}, "r2scan_gap_at_one_k_point_ev": 0.054, "largest_force_left_ev_angstrom": 1.053, "structure_from_learned_potential": {"lattice_angstrom": [[9.567, 5.524, 0.0], [-9.567, 5.524, 0.0], [0.0, 0.0, 48.794]], "sites_fractional": [["Ga", 0.0061, 0.4992, 0.5751], ["Ga", 0.1684, 0.8346, 0.5744], ["Ga", 0.0044, 0.0006, 0.5768], ["Ga", 0.1765, 0.3375, 0.5757], ["Ga", 0.3413, 0.6679, 0.5731], ["Ga", 0.3387, 0.1682, 0.5741], ["Ga", 0.5096, 0.5028, 0.5721], ["Ga", 0.6741, 0.8414, 0.5743], ["Ga", 0.4992, 0.999, 0.5724], ["Ga", 0.6736, 0.335, 0.5747], ["Ga", 0.8412, 0.6717, 0.5743], ["Ga", 0.8409, 0.1724, 0.5748], ["N", 0.1722, 0.6674, 0.5627], ["N", 0.3344, 0.9998, 0.5603], ["N", 0.1703, 0.1677, 0.5629], ["N", 0.3414, 0.5018, 0.5609], ["N", 0.5054, 0.8355, 0.5609], ["N", 0.5083, 0.3355, 0.5615], ["N", 0.6747, 0.6735, 0.5622], ["N", 0.8409, 0.0065, 0.5621], ["N", 0.6703, 0.1675, 0.5627], ["N", 0.8394, 0.5032, 0.5621], ["N", 0.003, 0.8355, 0.5613], ["N", 0.0083, 0.3344, 0.5617], ["Ga", 0.1671, 0.6669, 0.522], ["Ga", 0.3328, 0.9997, 0.521], ["Ga", 0.1664, 0.1664, 0.5224], ["Ga", 0.3335, 0.4996, 0.5211], ["Ga", 0.5008, 0.8334, 0.5211], ["Ga", 0.5009, 0.3329, 0.5213], ["Ga", 0.6683, 0.6683, 0.5215], ["Ga", 0.8351, 0.0012, 0.522], ["Ga", 0.6675, 0.167, 0.5217], ["Ga", 0.8344, 0.5007, 0.5218], ["Ga", 0.0005, 0.8342, 0.5216], ["Ga", 0.0014, 0.3333, 0.5218], ["N", 0.0, 0.5, 0.5087], ["N", 0.1667, 0.8333, 0.5087], ["N", 0.0, 0.0, 0.5087], ["N", 0.1667, 0.3333, 0.5087], ["N", 0.3333, 0.6667, 0.5087], ["N", 0.3333, 0.1667, 0.5087], ["N", 0.5, 0.5, 0.5087], ["N", 0.6667, 0.8333, 0.5087], ["N", 0.5, 0.0, 0.5087], ["N", 0.6667, 0.3333, 0.5087], ["N", 0.8333, 0.6667, 0.5087], ["N", 0.8333, 0.1667, 0.5087], ["Ga", 0.0, 0.5, 0.4686], ["Ga", 0.1667, 0.8333, 0.4686], ["Ga", 0.0, 0.0, 0.4686], ["Ga", 0.1667, 0.3333, 0.4686], ["Ga", 0.3333, 0.6667, 0.4686], ["Ga", 0.3333, 0.1667, 0.4686], ["Ga", 0.5, 0.5, 0.4686], ["Ga", 0.6667, 0.8333, 0.4686], ["Ga", 0.5, 0.0, 0.4686], ["Ga", 0.6667, 0.3333, 0.4686], ["Ga", 0.8333, 0.6667, 0.4686], ["Ga", 0.8333, 0.1667, 0.4686], ["N", 0.1667, 0.6667, 0.4555], ["N", 0.3333, 1.0, 0.4555], ["N", 0.1667, 0.1667, 0.4555], ["N", 0.3333, 0.5, 0.4555], ["N", 0.5, 0.8333, 0.4555], ["N", 0.5, 0.3333, 0.4555], ["N", 0.6667, 0.6667, 0.4555], ["N", 0.8333, 1.0, 0.4555], ["N", 0.6667, 0.1667, 0.4555], ["N", 0.8333, 0.5, 0.4555], ["N", 0.0, 0.8333, 0.4555], ["N", 1.0, 0.3333, 0.4555], ["Ga", 0.1667, 0.6667, 0.4153], ["Ga", 0.3333, 1.0, 0.4153], ["Ga", 0.1667, 0.1667, 0.4153], ["Ga", 0.3333, 0.5, 0.4153], ["Ga", 0.5, 0.8333, 0.4153], ["Ga", 0.5, 0.3333, 0.4153], ["Ga", 0.6667, 0.6667, 0.4153], ["Ga", 0.8333, 1.0, 0.4153], ["Ga", 0.6667, 0.1667, 0.4153], ["Ga", 0.8333, 0.5, 0.4153], ["Ga", 0.0, 0.8333, 0.4153], ["Ga", 1.0, 0.3333, 0.4153], ["N", 0.0, 0.5, 0.4022], ["N", 0.1667, 0.8333, 0.4022], ["N", 0.0, 0.0, 0.4022], ["N", 0.1667, 0.3333, 0.4022], ["N", 0.3333, 0.6667, 0.4022], ["N", 0.3333, 0.1667, 0.4022], ["N", 0.5, 0.5, 0.4022], ["N", 0.6667, 0.8333, 0.4022], ["N", 0.5, 0.0, 0.4022], ["N", 0.6667, 0.3333, 0.4022], ["N", 0.8333, 0.6667, 0.4022], ["N", 0.8333, 0.1667, 0.4022], ["Ga", 0.0, 0.5, 0.3621], ["Ga", 0.1667, 0.8333, 0.3621], ["Ga", 0.0, 0.0, 0.3621], ["Ga", 0.1667, 0.3333, 0.3621], ["Ga", 0.3333, 0.6667, 0.3621], ["Ga", 0.3333, 0.1667, 0.3621], ["Ga", 0.5, 0.5, 0.3621], ["Ga", 0.6667, 0.8333, 0.3621], ["Ga", 0.5, 0.0, 0.3621], ["Ga", 0.6667, 0.3333, 0.3621], ["Ga", 0.8333, 0.6667, 0.3621], ["Ga", 0.8333, 0.1667, 0.3621], ["N", 0.1667, 0.6667, 0.349], ["N", 0.3333, 1.0, 0.349], ["N", 0.1667, 0.1667, 0.349], ["N", 0.3333, 0.5, 0.349], ["N", 0.5, 0.8333, 0.349], ["N", 0.5, 0.3333, 0.349], ["N", 0.6667, 0.6667, 0.349], ["N", 0.8333, 1.0, 0.349], ["N", 0.6667, 0.1667, 0.349], ["N", 0.8333, 0.5, 0.349], ["N", 0.0, 0.8333, 0.349], ["N", 1.0, 0.3333, 0.349], ["H", 0.3333, 1.0, 0.3281], ["H", 0.1667, 0.1667, 0.3281], ["H", 0.3333, 0.5, 0.3281], ["H", 0.5, 0.8333, 0.3281], ["H", 0.6667, 0.6667, 0.3281], ["H", 0.6667, 0.1667, 0.3281], ["H", 0.8333, 0.5, 0.3281], ["H", 0.0, 0.8333, 0.3281], ["H", 1.0, 0.3333, 0.3281], ["Ga", 0.9947, 0.4983, 0.003], ["Ga", 0.1668, 0.8298, 0.0019], ["Ga", 0.9993, 0.0003, 0.0004], ["Ga", 0.1556, 0.3265, 0.0009], ["Ga", 0.3326, 0.6593, 0.0009], ["Ga", 0.3276, 0.1659, 0.9999], ["Ga", 0.5068, 0.4891, 0.001], ["Ga", 0.6669, 0.8344, 0.0008], ["Ga", 0.4938, 0.9956, 1.0], ["Ga", 0.6516, 0.3424, 0.0001], ["Ga", 0.8309, 0.6663, 0.0012], ["Ga", 0.829, 0.1691, 0.001], ["N", 0.1659, 0.6617, 0.0136], ["N", 0.33, 0.9971, 0.0125], ["N", 0.1599, 0.1644, 0.0134], ["N", 0.3339, 0.4917, 0.0109], ["N", 0.4985, 0.8301, 0.0127], ["N", 0.4874, 0.3222, 0.0171], ["N", 0.6656, 0.6681, 0.0124], ["N", 0.8309, 0.002, 0.0127], ["N", 0.6594, 0.1702, 0.0104], ["N", 0.8279, 0.4995, 0.0131], ["N", 0.9997, 0.8319, 0.013], ["N", 0.9931, 0.3322, 0.0142], ["Ga", 0.167, 0.6664, 0.0541], ["Ga", 0.3335, 0.0008, 0.0534], ["Ga", 0.1666, 0.1664, 0.0535], ["Ga", 0.3338, 0.4984, 0.053], ["Ga", 0.5001, 0.8331, 0.0536], ["Ga", 0.4985, 0.3316, 0.0553], ["Ga", 0.6664, 0.6669, 0.0537], ["Ga", 0.8336, 0.0004, 0.0535], ["Ga", 0.6653, 0.1675, 0.0528], ["Ga", 0.832, 0.4996, 0.0539], ["Ga", 0.0002, 0.8336, 0.0537], ["Ga", 0.9993, 0.3328, 0.0543], ["N", 0.0, 0.5, 0.0663], ["N", 0.1667, 0.8333, 0.0663], ["N", 0.0, 0.0, 0.0663], ["N", 0.1667, 0.3333, 0.0663], ["N", 0.3333, 0.6667, 0.0663], ["N", 0.3333, 0.1667, 0.0663], ["N", 0.5, 0.5, 0.0663], ["N", 0.6667, 0.8333, 0.0663], ["N", 0.5, 0.0, 0.0663], ["N", 0.6667, 0.3333, 0.0663], ["N", 0.8333, 0.6667, 0.0663], ["N", 0.8333, 0.1667, 0.0663], ["Ga", 0.0, 0.5, 0.1065], ["Ga", 0.1667, 0.8333, 0.1065], ["Ga", 0.0, 0.0, 0.1065], ["Ga", 0.1667, 0.3333, 0.1065], ["Ga", 0.3333, 0.6667, 0.1065], ["Ga", 0.3333, 0.1667, 0.1065], ["Ga", 0.5, 0.5, 0.1065], ["Ga", 0.6667, 0.8333, 0.1065], ["Ga", 0.5, 0.0, 0.1065], ["Ga", 0.6667, 0.3333, 0.1065], ["Ga", 0.8333, 0.6667, 0.1065], ["Ga", 0.8333, 0.1667, 0.1065], ["N", 0.1667, 0.6667, 0.1196], ["N", 0.3333, 1.0, 0.1196], ["N", 0.1667, 0.1667, 0.1196], ["N", 0.3333, 0.5, 0.1196], ["N", 0.5, 0.8333, 0.1196], ["N", 0.5, 0.3333, 0.1196], ["N", 0.6667, 0.6667, 0.1196], ["N", 0.8333, 1.0, 0.1196], ["N", 0.6667, 0.1667, 0.1196], ["N", 0.8333, 0.5, 0.1196], ["N", 0.0, 0.8333, 0.1196], ["N", 1.0, 0.3333, 0.1196], ["Ga", 0.1667, 0.6667, 0.1597], ["Ga", 0.3333, 1.0, 0.1597], ["Ga", 0.1667, 0.1667, 0.1597], ["Ga", 0.3333, 0.5, 0.1597], ["Ga", 0.5, 0.8333, 0.1597], ["Ga", 0.5, 0.3333, 0.1597], ["Ga", 0.6667, 0.6667, 0.1597], ["Ga", 0.8333, 1.0, 0.1597], ["Ga", 0.6667, 0.1667, 0.1597], ["Ga", 0.8333, 0.5, 0.1597], ["Ga", 0.0, 0.8333, 0.1597], ["Ga", 1.0, 0.3333, 0.1597], ["N", 0.0, 0.5, 0.1728], ["N", 0.1667, 0.8333, 0.1728], ["N", 0.0, 0.0, 0.1728], ["N", 0.1667, 0.3333, 0.1728], ["N", 0.3333, 0.6667, 0.1728], ["N", 0.3333, 0.1667, 0.1728], ["N", 0.5, 0.5, 0.1728], ["N", 0.6667, 0.8333, 0.1728], ["N", 0.5, 0.0, 0.1728], ["N", 0.6667, 0.3333, 0.1728], ["N", 0.8333, 0.6667, 0.1728], ["N", 0.8333, 0.1667, 0.1728], ["Ga", 0.0, 0.5, 0.2129], ["Ga", 0.1667, 0.8333, 0.2129], ["Ga", 0.0, 0.0, 0.2129], ["Ga", 0.1667, 0.3333, 0.2129], ["Ga", 0.3333, 0.6667, 0.2129], ["Ga", 0.3333, 0.1667, 0.2129], ["Ga", 0.5, 0.5, 0.2129], ["Ga", 0.6667, 0.8333, 0.2129], ["Ga", 0.5, 0.0, 0.2129], ["Ga", 0.6667, 0.3333, 0.2129], ["Ga", 0.8333, 0.6667, 0.2129], ["Ga", 0.8333, 0.1667, 0.2129], ["N", 0.1667, 0.6667, 0.226], ["N", 0.3333, 1.0, 0.226], ["N", 0.1667, 0.1667, 0.226], ["N", 0.3333, 0.5, 0.226], ["N", 0.5, 0.8333, 0.226], ["N", 0.5, 0.3333, 0.226], ["N", 0.6667, 0.6667, 0.226], ["N", 0.8333, 1.0, 0.226], ["N", 0.6667, 0.1667, 0.226], ["N", 0.8333, 0.5, 0.226], ["N", 0.0, 0.8333, 0.226], ["N", 1.0, 0.3333, 0.226], ["H", 0.3333, 1.0, 0.2469], ["H", 0.1667, 0.1667, 0.2469], ["H", 0.3333, 0.5, 0.2469], ["H", 0.5, 0.8333, 0.2469], ["H", 0.6667, 0.6667, 0.2469], ["H", 0.6667, 0.1667, 0.2469], ["H", 0.8333, 0.5, 0.2469], ["H", 0.0, 0.8333, 0.2469], ["H", 1.0, 0.3333, 0.2469], ["O", 0.4489, 0.5548, 0.7613], ["O", 0.0691, 0.0833, 0.7632], ["O", 0.8461, 0.6731, 0.6146], ["Ga", 0.7077, 0.0024, 0.749], ["Ga", 0.6884, 0.5085, 0.6278], ["O", 0.4909, 0.9515, 0.9613], ["O", 0.0251, 0.7211, 0.7631], ["O", 0.8426, 0.1841, 0.6142], ["O", 0.9987, 0.9965, 0.9623], ["N", 0.9334, 0.6231, 0.8146], ["Ge", 0.4532, 0.518, 0.896], ["Ga", 0.8175, 0.173, 0.6911], ["O", 0.6742, 0.8819, 0.6117], ["O", 0.3754, 0.1635, 0.6103], ["Ge", 0.3743, 0.5051, 0.6256], ["Ga", 0.7828, 0.4256, 0.6847], ["Ge", 0.1904, 0.0706, 0.8542], ["N", 0.7458, 0.2846, 0.7773], ["Ge", 0.6344, 0.5751, 0.6876], ["O", 0.1449, 0.9069, 0.8672], ["O", 0.1235, 0.1535, 0.8756], ["O", 0.1054, 0.3414, 0.9635], ["O", 0.8248, 0.1789, 0.9611], ["O", 0.6417, 0.4533, 0.6635], ["Ge", 0.6665, 0.218, 0.9096], ["Ge", 0.8123, 0.5695, 0.8441], ["Ga", 0.1365, 0.6001, 0.7312], ["N", 0.4725, 0.8809, 0.8538], ["O", 0.0378, 0.6919, 0.9141], ["O", 0.5266, 0.717, 0.812], ["Ge", 0.692, 0.1208, 0.7998], ["Ge", 0.8808, 0.6845, 0.7848], ["Ge", 0.649, 0.2512, 0.7449], ["O", 0.0068, 0.4695, 0.612], ["Ge", 0.0049, 0.8416, 0.6291], ["Ga", 0.2026, 0.0731, 0.7449], ["O", 0.6616, 0.4175, 0.8349], ["Ga", 0.4692, 0.3338, 0.9453], ["O", 0.7129, 0.362, 0.6139], ["O", 0.3594, 0.1617, 0.8426], ["O", 0.7068, 0.7421, 0.6744], ["Ga", 0.9572, 0.016, 0.7919], ["O", 0.0404, 0.4055, 0.7484], ["O", 0.4544, 0.9582, 0.6102], ["Ge", 0.7449, 0.8046, 0.8814], ["O", 0.3539, 0.0201, 0.6592], ["O", 0.2654, 0.2763, 0.7355], ["Ge", 0.3277, 0.0011, 0.624], ["N", 0.1608, 0.8528, 0.613], ["O", 0.3137, 0.751, 0.9082], ["O", 0.8737, 0.8467, 0.9112], ["O", 0.7052, 0.5839, 0.7742], ["O", 0.6183, 0.8195, 0.7573], ["O", 0.9134, 0.5114, 0.6564], ["O", 0.8433, 0.8244, 0.7927], ["Ga", 0.5254, 0.2947, 0.8579], ["O", 0.6373, 0.0435, 0.9125], ["O", 0.3312, 0.1889, 0.9637], ["N", 0.2985, 0.754, 0.7471], ["Ga", 0.8418, 0.0199, 0.6287], ["Ga", 0.6477, 0.0398, 0.8609], ["O", 0.1153, 0.4581, 0.921], ["Ge", 0.4413, 0.8125, 0.819], ["N", 0.8413, 0.1098, 0.7797], ["Ga", 0.2107, 0.8048, 0.7782], ["O", 0.8709, 0.7038, 0.9604], ["O", 0.0452, 0.6439, 0.7052], ["N", 0.3991, 0.4448, 0.9297], ["Ga", 0.9574, 0.0796, 0.8581], ["O", 0.5201, 0.2928, 0.7442], ["Ga", 0.3682, 0.9501, 0.7358], ["N", 0.0533, 0.5556, 0.8599], ["O", 0.8507, 0.322, 0.9144], ["O", 0.9469, 0.9058, 0.7141], ["O", 0.3925, 0.6647, 0.6107], ["O", 0.7052, 0.8619, 0.9588], ["O", 0.6054, 0.448, 0.9725], ["O", 0.2261, 0.3655, 0.6126], ["Ga", 0.9527, 0.7537, 0.7031], ["O", 0.1508, 0.1094, 0.6725], ["O", 0.7584, 0.2998, 0.7139], ["Ge", 0.0784, 0.5844, 0.8206], ["Ga", 0.3397, 0.614, 0.6829], ["Ge", 0.9606, 0.347, 0.9429], ["Ga", 0.6433, 0.8604, 0.6862], ["Ga", 0.6707, 0.0074, 0.9468], ["N", 0.9755, 0.977, 0.6155], ["N", 0.8229, 0.7175, 0.8636], ["O", 0.2194, 0.5097, 0.7116], ["O", 0.5784, 0.2676, 0.9308], ["O", 0.4804, 0.7358, 0.7062], ["N", 0.5746, 0.7096, 0.8959], ["Ge", 0.006, 0.6697, 0.9481], ["Ga", 0.5042, 0.8394, 0.6283], ["O", 0.7798, 0.2623, 0.663], ["O", 0.9662, 0.5, 0.9622], ["N", 0.0504, 0.8178, 0.666], ["N", 0.9499, 0.5746, 0.8677], ["O", 0.5291, 0.5051, 0.6115], ["Ge", 0.9292, 0.3181, 0.777], ["Ga", 0.3332, 0.8008, 0.9446], ["O", 0.547, 0.9001, 0.6619], ["O", 0.5272, 0.9691, 0.7969], ["O", 0.614, 0.197, 0.875], ["O", 0.0466, 0.0566, 0.8273], ["Ga", 0.6216, 0.6909, 0.7835], ["Ga", 0.9896, 0.7624, 0.8833], ["Ga", 0.9856, 0.0475, 0.6902], ["O", 0.5658, 0.062, 0.7422], ["O", 0.505, 0.4121, 0.8807], ["Ga", 0.0882, 0.662, 0.6658], ["O", 0.3232, 0.6459, 0.9622], ["O", 0.1718, 0.7963, 0.9623], ["O", 0.0307, 0.417, 0.8048], ["Ga", 0.4479, 0.7596, 0.8818], ["O", 0.2894, 0.991, 0.7676], ["O", 0.7522, 0.1606, 0.8328], ["Ga", 0.1393, 0.3307, 0.7268], ["Ga", 0.1692, 0.5742, 0.891], ["Ge", 0.2137, 0.9964, 0.6798], ["O", 0.3213, 0.5545, 0.8784], ["Ge", 0.8611, 0.8593, 0.9464], ["Ga", 0.4385, 0.6986, 0.7432], ["O", 0.7841, 0.58, 0.7048], ["O", 0.4913, 0.4919, 0.7075], ["O", 0.9954, 0.2127, 0.7044], ["O", 0.7312, 0.0089, 0.7118], ["N", 0.7795, 0.9761, 0.8691], ["Ga", 0.4529, 0.4137, 0.7414], ["Ge", 0.8603, 0.3514, 0.6306], ["N", 0.2571, 0.9986, 0.7149], ["Ga", 0.2633, 0.4728, 0.9438], ["N", 0.2486, 0.73, 0.8096], ["O", 0.8423, 0.0347, 0.6665], ["O", 0.415, 0.537, 0.6597], ["O", 0.2475, 0.6664, 0.6597]]}, "structure_after_r2scan": {"lattice_angstrom": [[9.567, 5.524, 0.0], [-9.567, 5.524, 0.0], [0.0, 0.0, 48.794]], "sites_fractional": [["Ga", 0.0053, 0.4986, 0.5755], ["Ga", 0.1676, 0.8346, 0.5748], ["Ga", 0.0027, 0.9992, 0.5772], ["Ga", 0.1747, 0.3361, 0.5757], ["Ga", 0.3401, 0.667, 0.5735], ["Ga", 0.3384, 0.1682, 0.5743], ["Ga", 0.5081, 0.5025, 0.5726], ["Ga", 0.6728, 0.8408, 0.5748], ["Ga", 0.4984, 0.9985, 0.5731], ["Ga", 0.6729, 0.3345, 0.575], ["Ga", 0.84, 0.6705, 0.5747], ["Ga", 0.8402, 0.1715, 0.5753], ["N", 0.1715, 0.6672, 0.5629], ["N", 0.3342, 0.9995, 0.5605], ["N", 0.1694, 0.1665, 0.563], ["N", 0.3403, 0.5013, 0.561], ["N", 0.5042, 0.8349, 0.5611], ["N", 0.5076, 0.3355, 0.5617], ["N", 0.6738, 0.6731, 0.5624], ["N", 0.8397, 0.0056, 0.5622], ["N", 0.6696, 0.1669, 0.5629], ["N", 0.8388, 0.5025, 0.5621], ["N", 0.0019, 0.8345, 0.5614], ["N", 0.0072, 0.3338, 0.5617], ["Ga", 0.1669, 0.6668, 0.5221], ["Ga", 0.3329, 0.9997, 0.5212], ["Ga", 0.1663, 0.1662, 0.5225], ["Ga", 0.3334, 0.4996, 0.5212], ["Ga", 0.5007, 0.8335, 0.5213], ["Ga", 0.5009, 0.333, 0.5215], ["Ga", 0.6683, 0.6683, 0.5217], ["Ga", 0.8349, 0.0012, 0.5221], ["Ga", 0.6673, 0.1668, 0.5219], ["Ga", 0.8344, 0.5007, 0.5219], ["Ga", 0.0002, 0.834, 0.5217], ["Ga", 0.0012, 0.3332, 0.5219], ["N", 0.0, 0.5, 0.5087], ["N", 0.1667, 0.8333, 0.5087], ["N", 0.0, 0.0, 0.5087], ["N", 0.1667, 0.3333, 0.5087], ["N", 0.3333, 0.6667, 0.5087], ["N", 0.3333, 0.1667, 0.5087], ["N", 0.5, 0.5, 0.5087], ["N", 0.6667, 0.8333, 0.5087], ["N", 0.5, 0.0, 0.5087], ["N", 0.6667, 0.3333, 0.5087], ["N", 0.8333, 0.6667, 0.5087], ["N", 0.8333, 0.1667, 0.5087], ["Ga", 0.0, 0.5, 0.4686], ["Ga", 0.1667, 0.8333, 0.4686], ["Ga", 0.0, 0.0, 0.4686], ["Ga", 0.1667, 0.3333, 0.4686], ["Ga", 0.3333, 0.6667, 0.4686], ["Ga", 0.3333, 0.1667, 0.4686], ["Ga", 0.5, 0.5, 0.4686], ["Ga", 0.6667, 0.8333, 0.4686], ["Ga", 0.5, 0.0, 0.4686], ["Ga", 0.6667, 0.3333, 0.4686], ["Ga", 0.8333, 0.6667, 0.4686], ["Ga", 0.8333, 0.1667, 0.4686], ["N", 0.1667, 0.6667, 0.4555], ["N", 0.3333, 1.0, 0.4555], ["N", 0.1667, 0.1667, 0.4555], ["N", 0.3333, 0.5, 0.4555], ["N", 0.5, 0.8333, 0.4555], ["N", 0.5, 0.3333, 0.4555], ["N", 0.6667, 0.6667, 0.4555], ["N", 0.8333, 1.0, 0.4555], ["N", 0.6667, 0.1667, 0.4555], ["N", 0.8333, 0.5, 0.4555], ["N", 0.0, 0.8333, 0.4555], ["N", 1.0, 0.3333, 0.4555], ["Ga", 0.1667, 0.6667, 0.4153], ["Ga", 0.3333, 1.0, 0.4153], ["Ga", 0.1667, 0.1667, 0.4153], ["Ga", 0.3333, 0.5, 0.4153], ["Ga", 0.5, 0.8333, 0.4153], ["Ga", 0.5, 0.3333, 0.4153], ["Ga", 0.6667, 0.6667, 0.4153], ["Ga", 0.8333, 1.0, 0.4153], ["Ga", 0.6667, 0.1667, 0.4153], ["Ga", 0.8333, 0.5, 0.4153], ["Ga", 0.0, 0.8333, 0.4153], ["Ga", 1.0, 0.3333, 0.4153], ["N", 0.0, 0.5, 0.4022], ["N", 0.1667, 0.8333, 0.4022], ["N", 0.0, 0.0, 0.4022], ["N", 0.1667, 0.3333, 0.4022], ["N", 0.3333, 0.6667, 0.4022], ["N", 0.3333, 0.1667, 0.4022], ["N", 0.5, 0.5, 0.4022], ["N", 0.6667, 0.8333, 0.4022], ["N", 0.5, 0.0, 0.4022], ["N", 0.6667, 0.3333, 0.4022], ["N", 0.8333, 0.6667, 0.4022], ["N", 0.8333, 0.1667, 0.4022], ["Ga", 0.0, 0.5, 0.3621], ["Ga", 0.1667, 0.8333, 0.3621], ["Ga", 0.0, 0.0, 0.3621], ["Ga", 0.1667, 0.3333, 0.3621], ["Ga", 0.3333, 0.6667, 0.3621], ["Ga", 0.3333, 0.1667, 0.3621], ["Ga", 0.5, 0.5, 0.3621], ["Ga", 0.6667, 0.8333, 0.3621], ["Ga", 0.5, 0.0, 0.3621], ["Ga", 0.6667, 0.3333, 0.3621], ["Ga", 0.8333, 0.6667, 0.3621], ["Ga", 0.8333, 0.1667, 0.3621], ["N", 0.1667, 0.6667, 0.349], ["N", 0.3333, 1.0, 0.349], ["N", 0.1667, 0.1667, 0.349], ["N", 0.3333, 0.5, 0.349], ["N", 0.5, 0.8333, 0.349], ["N", 0.5, 0.3333, 0.349], ["N", 0.6667, 0.6667, 0.349], ["N", 0.8333, 1.0, 0.349], ["N", 0.6667, 0.1667, 0.349], ["N", 0.8333, 0.5, 0.349], ["N", 0.0, 0.8333, 0.349], ["N", 1.0, 0.3333, 0.349], ["H", 0.3333, 1.0, 0.3281], ["H", 0.1667, 0.1667, 0.3281], ["H", 0.3333, 0.5, 0.3281], ["H", 0.5, 0.8333, 0.3281], ["H", 0.6667, 0.6667, 0.3281], ["H", 0.6667, 0.1667, 0.3281], ["H", 0.8333, 0.5, 0.3281], ["H", 0.0, 0.8333, 0.3281], ["H", 1.0, 0.3333, 0.3281], ["Ga", 0.9923, 0.494, 0.0008], ["Ga", 0.1623, 0.827, 0.0001], ["Ga", 0.9975, 0.0004, 0.0007], ["Ga", 0.1549, 0.3238, 0.9999], ["Ga", 0.3282, 0.658, 0.0001], ["Ga", 0.327, 0.1672, 0.9998], ["Ga", 0.5058, 0.4887, 0.0004], ["Ga", 0.6633, 0.834, 0.0005], ["Ga", 0.4898, 0.9944, 0.9992], ["Ga", 0.6541, 0.3446, 0.9992], ["Ga", 0.8282, 0.6674, 0.9985], ["Ga", 0.828, 0.1668, 0.0002], ["N", 0.1624, 0.6597, 0.0134], ["N", 0.3264, 0.996, 0.0122], ["N", 0.1595, 0.1638, 0.014], ["N", 0.3328, 0.4914, 0.011], ["N", 0.4947, 0.8292, 0.0128], ["N", 0.4891, 0.3227, 0.017], ["N", 0.664, 0.6682, 0.0125], ["N", 0.8277, 0.0005, 0.0135], ["N", 0.6579, 0.1691, 0.0103], ["N", 0.8287, 0.5025, 0.0127], ["N", 0.9974, 0.831, 0.0127], ["N", 0.9924, 0.3294, 0.0142], ["Ga", 0.1661, 0.6658, 0.0532], ["Ga", 0.3327, 0.0003, 0.0526], ["Ga", 0.1664, 0.1666, 0.0533], ["Ga", 0.3336, 0.4981, 0.0523], ["Ga", 0.4995, 0.8328, 0.053], ["Ga", 0.4988, 0.3318, 0.0549], ["Ga", 0.6666, 0.6669, 0.053], ["Ga", 0.8331, 0.0005, 0.0533], ["Ga", 0.665, 0.1676, 0.052], ["Ga", 0.8324, 0.5005, 0.0529], ["Ga", 0.9998, 0.8329, 0.0529], ["Ga", 0.9991, 0.3328, 0.0536], ["N", 0.0, 0.5, 0.0663], ["N", 0.1667, 0.8333, 0.0663], ["N", 0.0, 0.0, 0.0663], ["N", 0.1667, 0.3333, 0.0663], ["N", 0.3333, 0.6667, 0.0663], ["N", 0.3333, 0.1667, 0.0663], ["N", 0.5, 0.5, 0.0663], ["N", 0.6667, 0.8333, 0.0663], ["N", 0.5, 0.0, 0.0663], ["N", 0.6667, 0.3333, 0.0663], ["N", 0.8333, 0.6667, 0.0663], ["N", 0.8333, 0.1667, 0.0663], ["Ga", 0.0, 0.5, 0.1065], ["Ga", 0.1667, 0.8333, 0.1065], ["Ga", 0.0, 0.0, 0.1065], ["Ga", 0.1667, 0.3333, 0.1065], ["Ga", 0.3333, 0.6667, 0.1065], ["Ga", 0.3333, 0.1667, 0.1065], ["Ga", 0.5, 0.5, 0.1065], ["Ga", 0.6667, 0.8333, 0.1065], ["Ga", 0.5, 0.0, 0.1065], ["Ga", 0.6667, 0.3333, 0.1065], ["Ga", 0.8333, 0.6667, 0.1065], ["Ga", 0.8333, 0.1667, 0.1065], ["N", 0.1667, 0.6667, 0.1196], ["N", 0.3333, 1.0, 0.1196], ["N", 0.1667, 0.1667, 0.1196], ["N", 0.3333, 0.5, 0.1196], ["N", 0.5, 0.8333, 0.1196], ["N", 0.5, 0.3333, 0.1196], ["N", 0.6667, 0.6667, 0.1196], ["N", 0.8333, 1.0, 0.1196], ["N", 0.6667, 0.1667, 0.1196], ["N", 0.8333, 0.5, 0.1196], ["N", 0.0, 0.8333, 0.1196], ["N", 1.0, 0.3333, 0.1196], ["Ga", 0.1667, 0.6667, 0.1597], ["Ga", 0.3333, 1.0, 0.1597], ["Ga", 0.1667, 0.1667, 0.1597], ["Ga", 0.3333, 0.5, 0.1597], ["Ga", 0.5, 0.8333, 0.1597], ["Ga", 0.5, 0.3333, 0.1597], ["Ga", 0.6667, 0.6667, 0.1597], ["Ga", 0.8333, 1.0, 0.1597], ["Ga", 0.6667, 0.1667, 0.1597], ["Ga", 0.8333, 0.5, 0.1597], ["Ga", 0.0, 0.8333, 0.1597], ["Ga", 1.0, 0.3333, 0.1597], ["N", 0.0, 0.5, 0.1728], ["N", 0.1667, 0.8333, 0.1728], ["N", 0.0, 0.0, 0.1728], ["N", 0.1667, 0.3333, 0.1728], ["N", 0.3333, 0.6667, 0.1728], ["N", 0.3333, 0.1667, 0.1728], ["N", 0.5, 0.5, 0.1728], ["N", 0.6667, 0.8333, 0.1728], ["N", 0.5, 0.0, 0.1728], ["N", 0.6667, 0.3333, 0.1728], ["N", 0.8333, 0.6667, 0.1728], ["N", 0.8333, 0.1667, 0.1728], ["Ga", 0.0, 0.5, 0.2129], ["Ga", 0.1667, 0.8333, 0.2129], ["Ga", 0.0, 0.0, 0.2129], ["Ga", 0.1667, 0.3333, 0.2129], ["Ga", 0.3333, 0.6667, 0.2129], ["Ga", 0.3333, 0.1667, 0.2129], ["Ga", 0.5, 0.5, 0.2129], ["Ga", 0.6667, 0.8333, 0.2129], ["Ga", 0.5, 0.0, 0.2129], ["Ga", 0.6667, 0.3333, 0.2129], ["Ga", 0.8333, 0.6667, 0.2129], ["Ga", 0.8333, 0.1667, 0.2129], ["N", 0.1667, 0.6667, 0.226], ["N", 0.3333, 1.0, 0.226], ["N", 0.1667, 0.1667, 0.226], ["N", 0.3333, 0.5, 0.226], ["N", 0.5, 0.8333, 0.226], ["N", 0.5, 0.3333, 0.226], ["N", 0.6667, 0.6667, 0.226], ["N", 0.8333, 1.0, 0.226], ["N", 0.6667, 0.1667, 0.226], ["N", 0.8333, 0.5, 0.226], ["N", 0.0, 0.8333, 0.226], ["N", 1.0, 0.3333, 0.226], ["H", 0.3333, 1.0, 0.2469], ["H", 0.1667, 0.1667, 0.2469], ["H", 0.3333, 0.5, 0.2469], ["H", 0.5, 0.8333, 0.2469], ["H", 0.6667, 0.6667, 0.2469], ["H", 0.6667, 0.1667, 0.2469], ["H", 0.8333, 0.5, 0.2469], ["H", 0.0, 0.8333, 0.2469], ["H", 1.0, 0.3333, 0.2469], ["O", 0.4477, 0.5567, 0.7617], ["O", 0.0503, 0.0717, 0.7606], ["O", 0.8443, 0.6705, 0.6148], ["Ga", 0.7041, 0.0041, 0.7497], ["Ga", 0.6842, 0.5064, 0.628], ["O", 0.4807, 0.9476, 0.9612], ["O", 0.0194, 0.7225, 0.7642], ["O", 0.8435, 0.184, 0.6145], ["O", 0.9929, 0.0131, 0.9636], ["N", 0.9363, 0.6344, 0.8172], ["Ge", 0.4636, 0.5286, 0.8967], ["Ga", 0.8107, 0.1719, 0.6921], ["O", 0.6705, 0.8826, 0.612], ["O", 0.3746, 0.164, 0.6106], ["Ge", 0.3687, 0.502, 0.626], ["Ga", 0.7748, 0.4203, 0.6845], ["Ge", 0.1989, 0.1023, 0.8497], ["N", 0.7384, 0.2858, 0.7769], ["Ge", 0.6264, 0.5692, 0.6876], ["O", 0.1626, 0.9368, 0.8583], ["O", 0.1259, 0.1711, 0.8732], ["O", 0.1091, 0.3303, 0.9631], ["O", 0.8186, 0.1669, 0.961], ["O", 0.6345, 0.4471, 0.6634], ["Ge", 0.662, 0.217, 0.9099], ["Ge", 0.8253, 0.5895, 0.8489], ["Ga", 0.1327, 0.598, 0.7318], ["N", 0.4674, 0.883, 0.8539], ["O", 0.0688, 0.808, 0.9149], ["O", 0.5209, 0.719, 0.812], ["Ge", 0.6824, 0.123, 0.7998], ["Ge", 0.879, 0.6881, 0.7873], ["Ge", 0.642, 0.2507, 0.7449], ["O", 0.0053, 0.4692, 0.6122], ["Ge", 0.0014, 0.8391, 0.6297], ["Ga", 0.1981, 0.0737, 0.7457], ["O", 0.6716, 0.4454, 0.8375], ["Ga", 0.4736, 0.3408, 0.9444], ["O", 0.7112, 0.3613, 0.614], ["O", 0.37, 0.206, 0.8397], ["O", 0.6931, 0.7325, 0.6731], ["Ga", 0.9503, 0.0209, 0.7913], ["O", 0.0337, 0.4041, 0.7486], ["O", 0.4515, 0.9575, 0.6108], ["Ge", 0.7513, 0.8243, 0.8822], ["O", 0.3481, 0.021, 0.6599], ["O", 0.2593, 0.276, 0.7371], ["Ge", 0.3254, 0.0017, 0.6246], ["N", 0.1588, 0.8549, 0.6132], ["O", 0.3024, 0.7368, 0.9081], ["O", 0.8612, 0.9007, 0.9127], ["O", 0.7044, 0.5879, 0.7758], ["O", 0.6166, 0.8216, 0.7579], ["O", 0.9094, 0.5078, 0.6567], ["O", 0.8407, 0.8291, 0.7943], ["Ga", 0.534, 0.3128, 0.8583], ["O", 0.6239, 0.0384, 0.9118], ["O", 0.33, 0.2107, 0.9647], ["N", 0.2936, 0.7537, 0.7473], ["Ga", 0.8387, 0.0184, 0.6293], ["Ga", 0.6412, 0.0455, 0.8606], ["O", 0.1115, 0.4434, 0.9201], ["Ge", 0.4351, 0.8139, 0.8193], ["N", 0.8349, 0.1136, 0.7802], ["Ga", 0.2042, 0.8033, 0.7787], ["O", 0.8552, 0.7227, 0.9598], ["O", 0.0402, 0.6418, 0.7059], ["N", 0.41, 0.4601, 0.9308], ["Ga", 0.9568, 0.0946, 0.8571], ["O", 0.5119, 0.2906, 0.7438], ["Ga", 0.3613, 0.9485, 0.7364], ["N", 0.0549, 0.5517, 0.8602], ["O", 0.8459, 0.3087, 0.9141], ["O", 0.9238, 0.8924, 0.7132], ["O", 0.3886, 0.6629, 0.6112], ["O", 0.693, 0.8653, 0.9608], ["O", 0.6083, 0.4507, 0.9727], ["O", 0.2219, 0.3624, 0.6125], ["Ga", 0.9459, 0.7484, 0.7037], ["O", 0.1395, 0.1026, 0.6732], ["O", 0.7513, 0.2967, 0.7137], ["Ge", 0.0762, 0.5901, 0.8229], ["Ga", 0.3365, 0.6112, 0.6838], ["Ge", 0.9567, 0.3369, 0.943], ["Ga", 0.6409, 0.8582, 0.6865], ["Ga", 0.6587, 0.0044, 0.9461], ["N", 0.9695, 0.9726, 0.6157], ["N", 0.8415, 0.7474, 0.8655], ["O", 0.2133, 0.5059, 0.7119], ["O", 0.5767, 0.2594, 0.9337], ["O", 0.4781, 0.7327, 0.7069], ["N", 0.5767, 0.7193, 0.8948], ["Ge", 0.9982, 0.6871, 0.9414], ["Ga", 0.5004, 0.8376, 0.6289], ["O", 0.7755, 0.2583, 0.663], ["O", 0.957, 0.4699, 0.9632], ["N", 0.0454, 0.8135, 0.6663], ["N", 0.9651, 0.5986, 0.8719], ["O", 0.5256, 0.5049, 0.6118], ["Ge", 0.9228, 0.3223, 0.7779], ["Ga", 0.3191, 0.7955, 0.9439], ["O", 0.5382, 0.8936, 0.6627], ["O", 0.5207, 0.9688, 0.7965], ["O", 0.6075, 0.2022, 0.8754], ["O", 0.0497, 0.085, 0.8247], ["Ga", 0.6197, 0.6934, 0.7845], ["Ga", 0.0249, 0.7961, 0.8788], ["Ga", 0.9754, 0.0427, 0.6912], ["O", 0.5589, 0.0617, 0.7421], ["O", 0.5186, 0.4153, 0.8857], ["Ga", 0.0839, 0.6586, 0.6667], ["O", 0.3148, 0.6424, 0.962], ["O", 0.1694, 0.8003, 0.962], ["O", 0.0252, 0.424, 0.8049], ["Ga", 0.441, 0.7602, 0.882], ["O", 0.2836, 0.9915, 0.768], ["O", 0.7377, 0.1722, 0.8325], ["Ga", 0.1319, 0.3276, 0.7275], ["Ga", 0.1645, 0.5504, 0.8889], ["Ge", 0.2055, 0.9923, 0.6804], ["O", 0.3264, 0.55, 0.8778], ["Ge", 0.8549, 0.8767, 0.9472], ["Ga", 0.4365, 0.7012, 0.7441], ["O", 0.7769, 0.5749, 0.7044], ["O", 0.4837, 0.4853, 0.7075], ["O", 0.9891, 0.2106, 0.7045], ["O", 0.7247, 0.0074, 0.7122], ["N", 0.7763, 0.987, 0.866], ["Ga", 0.4477, 0.414, 0.7421], ["Ge", 0.8586, 0.3511, 0.6311], ["N", 0.2448, 0.9914, 0.7156], ["Ga", 0.2603, 0.4691, 0.9435], ["N", 0.2453, 0.7297, 0.8094], ["O", 0.8329, 0.0274, 0.6668], ["O", 0.4028, 0.5264, 0.6602], ["O", 0.244, 0.6649, 0.6607]]}, "definitions": "The barrier for holes is the channel's valence edge less the insulator's, and that for electrons is the insulator's conduction edge less the channel's. By our own rule, the glass's valence edge passes over one filled level for every 20 anions, which in oxides usually puts it 0.2 to 0.7 eV under the highest, and with nitrogen can put it further. Its conduction edge passes over up to as many empty levels that are spread over fewer than ten atoms.", "run_times": ["r²SCAN and HSE06 on the channel's crystal (4 atoms): 11 s on 16 vCPUs (Intel Xeon).", "melt, quench and vibrations of the glass with PET-MAD, 6 runs (122 atoms): 2,228 to 2,553 s each on 4 vCPUs (AMD EPYC).", "r²SCAN relaxation of the glass in the DFT code, 6 runs (122 atoms): 348 to 610 s each on 16 vCPUs (Intel Xeon).", "levels of the glass in the DFT code, once with HSE06 and twice with dielectric-dependent PBE0, 6 runs (122 atoms): 679 to 1,600 s each on 16 vCPUs (Intel Xeon).", "melt and quench of the insulator on the channel with PET-MAD, 10 runs (304 atoms): 1,216 to 1,947 s each on 16 vCPUs (AMD EPYC).", "r²SCAN relaxation of the stack in the DFT code, 10 runs (394 atoms): 496 to 2,121 s each on 16 vCPUs (Intel Xeon)."]}